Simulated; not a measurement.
{"formula": "BaRuZn2Ga", "space_group": "P4/mmm", "property": "plasma frequency and Fermi velocity", "method": {"name": "r²SCAN", "program": "The DFT code and BoltzTraP2 26.3.1", "known_error": "In our tests on 28 metals, its plasma frequencies missed the measured ones by 13% in the median and were mostly too high, most of all in the magnets Fe and FeSn, at 1.7 and 2.6 times the measured."}, "notes": ["BoltzTraP2 interpolated the bands from 180 irreducible k-points. The sums over the Fermi surface are at 300 K, without spin–orbit coupling. The plasma frequency is Drude's, unscreened. All electrons are taken to have one mean free path λ, which isn't calculated. Correlations that make electrons heavier are left out."], "structure": {"cell": {"a": 4.905, "c": 4.776}, "sites": [["Ba", "1a", 0, 0, 0], ["Ru", "1d", 0.5, 0.5, 0.5], ["Zn", "2e", 0, 0.5, 0.5], ["Ga", "1c", 0.5, 0.5, 0]], "relaxed_in": "r²SCAN", "starting_structure": "a calculated one from the Open Quantum Materials Database"}, "values": {"plasma_frequency_eV": 3.96, "rms_fermi_velocity_1e5_m_per_s": 6.21, "resistivity_times_mean_free_path_1e-16_ohm_m2": 21.8, "lowest_plasma_frequency_eV": 3.59, "highest_plasma_frequency_eV": 4.6, "resistivity_times_mean_free_path_along_best_axis_1e-16_ohm_m2": 15.7, "resistivity_times_mean_free_path_along_worst_axis_1e-16_ohm_m2": 26.9}, "ground_state": {"method": "r²SCAN", "program": "dft", "energy_above_hull_meV_per_atom": 0, "magnetic_order": "none"}, "notes_on_the_results": {"notes": ["The plasma frequency is 3.59 eV in the ab plane and 4.60 along c, with a root mean square of 3.96. On their own k-mesh, these sums have 0.36 states per eV and atom at the Fermi level.", "The resistivity times λ is 26.9 × 10⁻¹⁶ Ω m² in the ab plane and 15.7 along c, with a harmonic mean of 21.8."]}, "run_times": {"this_property": ["r²SCAN single point with band energies, 3 runs (5 atoms, 392 k-points): from 13 s (bands at 320 k-points) to 14 s (bands at 180 k-points) on 4 vCPUs (AMD EPYC), summing to 41 s.", "BoltzTraP2, band interpolation and Boltzmann transport, 2 runs (5 atoms, 4 bands): 9 s (180 irreducible k-points) and 10 s (75 irreducible k-points) on 4 vCPUs (AMD EPYC).", "Together these used 4.0 vCPU-minutes."]}}